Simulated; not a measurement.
{"formula": "Cs3NaAg2Bi2", "space_group": "Pm", "property": "effective masses", "method": {"name": "r²SCAN+rVV10 without spin–orbit coupling or phonons, as the bare bands' conductivity masses, averaged over each edge's carriers at 300 K", "program": "The DFT code and BoltzTraP2 26.3.1"}, "notes": ["A carrier's mass is the harmonic mean over directions.", "The distance to the next band is the least at one k-point, among the states within 0.1 eV of the edge.", "Spin–orbit coupling on its heavy atoms can change the masses markedly.", "Coordinates of k are in the reciprocal axes of the conventional cell.", "The remaining notes are on the crystal's structure and ground state.", "With spin–orbit coupling a gap in r²SCAN+rVV10 is usually too narrow, so it needn't be nearer the real one than the gap without."], "caution": "Some of these results are doubtful; see the notes after them.", "values": {"electron_mass_mₑ": 0.3, "electron_masses_by_direction_mₑ": {"along b": 0.24, "along c": 0.31, "normal to the bc plane": 0.37}, "electron_density_of_states_mass_mₑ": 0.28, "effective_density_of_conduction_states_at_300_K_per_cm3": 3.7e+18, "conduction_bottom_at": "Γ", "distance_to_the_next_conduction_band_eV": 0.28, "hole_mass_mₑ": 3.8, "hole_masses_by_direction_mₑ": {"at 14° from the normal to the ab plane": 3.1, "along b": 3.4, "at 14° from a": 6.1}, "hole_density_of_states_mass_mₑ": 9.5, "effective_density_of_valence_states_at_300_K_per_cm3": 7.4e+20, "valence_top_at": "near k = (0, 0.17, 0)", "distance_to_the_next_valence_band_eV": 0.0}, "structure": {"cell": {"a": 6.752, "b": 6.307, "c": 7.613, "beta": 103.29}, "sites": [["Cs", "1a", 0, 0, 0], ["Cs", "1a", 0.3778, 0, 0.6807], ["Cs", "1b", 0.126, 0.5, 0.3522], ["Na", "1b", 0.7357, 0.5, 0.6438], ["Ag", "2c", 0.5721, 0.2344, 0.2018], ["Bi", "1a", 0.8252, 0, 0.4727], ["Bi", "1b", 0.3874, 0.5, 0.9246]], "relaxed_in": "r²SCAN+rVV10", "starting_structure": "a calculated one from the Open Quantum Materials Database"}, "ground_state": {"method": "r²SCAN+rVV10", "program": "dft", "energy_above_hull_meV_per_atom": 46, "magnetic_order": "none"}, "notes_on_the_results": {"notes": ["HSE06 puts the valence top at zone-boundary point k = (0.5, 0.5, 0), so the holes' masses may differ from these.", "The remaining notes are on the crystal's structure and ground state.", "At its size, the gap in r²SCAN+rVV10 is typically 20 to 40% too narrow, by our tests, and can be under half the real one."], "on_the_method": {"known_error": "We have no test on bands as narrow as its holes', whose masses depend strongly on the functional, and whose real carriers often hop as small polarons."}}, "run_times": {"this_property": ["r²SCAN+rVV10 single point with band energies, 6 runs (8 atoms, 30 k-points): from 13 s (bands at 55 k-points) to 33 s (bands at 256 k-points) on 16 vCPUs (Intel Xeon), summing to 2.3 min.", "r²SCAN+rVV10 single point with band energies (8 atoms, 30 k-points, bands at 1 k-point): 18 s on 4 vCPUs (Intel Xeon).", "BoltzTraP2, band interpolation and Boltzmann transport (8 atoms, 6 bands, 824 irreducible k-points): 25 s on 4 vCPUs (AMD EPYC).", "Together these used 40 vCPU-minutes."]}}